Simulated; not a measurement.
{"formula": "SrY2O4", "space_group": "Cmcm", "property": "point defect", "of": {"defect": "Y on Sr's site"}, "method": {"name": "DD-RSH-CAM supercell at one k-point, with the atoms held where r²SCAN left them after a search in PBEsol, and corrected for its size", "program": "VASP 6.6.1, with our DFT code for the band gap and the permittivities, and pydefect 0.10.1 for the correction"}, "notes": ["Charges from +1 to −1 were calculated, in a supercell of 70 atoms whose images lie 10.1 Å apart. There, at one mean-value k-point, away from Γ, VASP relaxed ten defect structures with PBEsol, and then, with r²SCAN, the best at each charge that the defect held. A relaxation stops, often at its first step in the second functional, once it is predicted to gain under 4 meV more in the first or 8 meV in the second, and that gain is counted. One that runs out of steps may have up to 50 meV left. The size correction (after Kumagai and Oba) uses a static permittivity of 16.2 to 19.2 by axis.", "Only the nearest neighbours are listed, so longer bonds may be left out.", "The remaining notes are on the crystal's structure and ground state.", "The gap in r²SCAN is typically 20 to 30% too narrow, by our tests."], "caution": "Some of these results are doubtful; see the notes after them.", "values": {"host_band_gap_eV": 6.17, "stable_charges": [1, 0], "transition_levels": [{"charges": "+1/0", "above_valence_band_eV": 6.14, "below_conduction_band_eV": 0.03, "kind": "shallow donor"}]}, "structure": {"cell": {"a": 3.363, "b": 11.15, "c": 11.096}, "sites": [["Sr", "4c", 0, 0.1128, 0.25], ["Y", "8f", 0, 0.3669, 0.0727], ["O", "4a", 0, 0, 0], ["O", "4c", 0, 0.4545, 0.25], ["O", "8f", 0, 0.2645, 0.6087]], "relaxed_in": "r²SCAN", "starting_structure": "a calculated one from the Alexandria database"}, "ground_state": {"method": "r²SCAN", "program": "our DFT code", "energy_above_hull_meV_per_atom": 32, "magnetic_order": "none"}, "notes_on_the_results": {"notes": ["VASP then ran DD-RSH-CAM on two of the defect's structures and on the perfect cell, with the atoms held. Those are the states that were stable in r²SCAN or might become so, and the hybrid hasn't tested any other charge. The valence-band top is the perfect cell's highest level, moved by r²SCAN's step from its k-point to the true top, and the gap of 6.2 eV is DD-RSH-CAM's by our DFT code. DD-RSH-CAM's share of exact exchange falls from 100% at short range to 26% at long range, which is the inverse of the crystal's electronic permittivity, and is half way between at 0.3 Å.", "As the Fermi level rises through the gap, the defect's charge goes from +1 to 0. (+1/0) is shallow: no deeper state of its electron was found, and a hydrogen-like model with a calculated band mass of 0.72 free-electron masses binds it by roughly 0.03 eV. No negative state was found to be stable in the gap.", "Counting from the valence-band top, the study from r²SCAN's energies, in HSE06's gap of 4.7 eV, has (+1/0) shallow, about 0.03 eV from the conduction-band bottom by a hydrogen-like model.", "At a charge of +1, it has 6 O at 2.22 to 2.54 Å, where Sr had 6 O at 2.44 to 2.68 Å.", "In DD-RSH-CAM some of the charge is in a band at a charge of 0, so that state is left out.", "At a charge of −1 the extra electrons spread widely from each of the search's usual starting structures that settled in PBEsol, whose conduction band lies too low. So four distorted starting structures were relaxed again at a k-point where that band lies 0.72 eV higher. None gave a settled structure with those electrons localised in the gap. A DX centre isn't ruled out.", "These further numbers aren't settled. A state at a charge of 0 isn't counted, since some of the charge is in a band. If it is counted, then by DD-RSH-CAM's own states, at +1 and 0, (+1/0) lies 0.17 eV below the conduction-band bottom. The energy of so spread an electron depends on the cell. At its one k-point, the perfect crystal's lowest empty level lies 0.40 eV above the conduction-band bottom, and the electron gains up to 0.46 eV by exchange with itself.", "A shallow level's depth isn't the hybrid's own, since the model takes its mass and permittivity from the study in r²SCAN. In our tests on nine oxides of Zn, Cd or main-group metals, DD-RSH-CAM's gap was always wider than the measured one, by 0.7 eV on average. So this gap may be too wide, and levels may lie nearer one edge or both than is given.", "The remaining notes are on the crystal's structure and ground state.", "The crystal lies 32 meV per atom above another structure of this formula, a measured one (COD 2002282) in space group Pnma."], "on_the_method": {"known_error": "This sort of defect wasn't checked systematically, but donors' levels deeper than 0.1 eV were 0.4 eV from measured ones on average, and anion vacancies' 0.2 eV."}}, "run_times": {"this_property": ["Our DFT code, r²SCAN DFPT permittivity and Born charges with their ground state (14 atoms, 48 k-points, further k-points of its own for the field's response): 13 s on 16 vCPUs (AMD EPYC).", "Our DFT code, RPA@r²SCAN dielectric matrix at one q-point with its ground state (14 atoms, 3 k-points, 868 empty bands, 150 eV screening cutoff): 13 s on 16 vCPUs (AMD EPYC).", "Our DFT code, DD-RSH-CAM single point (14 atoms, 24 k-points): 28 s on 16 vCPUs (AMD EPYC).", "Our DFT code, DD-RSH-CAM's screened stand-in single point with band energies (14 atoms, 24 k-points, bands at 1 k-point): 40 s on 16 vCPUs (AMD EPYC).", "Our DFT code, r²SCAN single point (14 atoms, 48 k-points): 9 s on 4 vCPUs (AMD EPYC).", "Our DFT code, HSE06 single point with band energies (14 atoms, 24 k-points, bands at 1 k-point): 30 s on 16 vCPUs (AMD EPYC).", "Our DFT code, r²SCAN single point with band energies (14 atoms, 96 k-points, bands at 4 k-points): 13 s on 4 vCPUs (AMD EPYC).", "Our DFT code, r²SCAN DFPT Γ-point phonons, permittivity and Born charges with their ground state (14 atoms, 48 k-points, further k-points of its own for the field's response): 28 s on 16 vCPUs (AMD EPYC).", "pydefect, finite-size charge corrections, 12 runs: 2 to 4 s each on 4 vCPUs, summing to 36 s.", "Its runs, timed or not, include those on the perfect crystal, and the semilocal search for the defect's structures."]}}